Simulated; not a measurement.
{"formula": "As", "space_group": "R-3m", "property": "electric field gradients and quadrupole couplings", "method": {"name": "r²SCAN+rVV10", "program": "dft", "known_error": "In our tests on 74 crystals, 83 quadrupole couplings of various elements lay typically 10% from the measured ones, and within 25% four times in five, though small ones can be far off."}, "notes": ["The gradients are for atoms at rest. Vzz is the tensor's principal value of largest size. A coupling is the size of eQVzz/h, for the isotope's tabulated quadrupole moment Q (Stone, IAEA, INDC(NDS)-0833, 2021)."], "structure": {"cell": {"a": 3.76, "c": 10.75}, "sites": [["As", "6c", 0, 0, 0.2259]], "relaxed_in": "r²SCAN+rVV10", "starting_structure": "a measured one from the Crystallography Open Database"}, "values": {"sites": {"As": {"Vzz_1e21_V_per_m2": -6.71, "asymmetry": 0.0, "Vzz_axis": "along c", "isotope": "75As", "quadrupole_coupling_size_MHz": 50.5, "highest_NQR_line_MHz": 25.2}}}, "measured": ["The measured quadrupole coupling of its As atoms is 45.444 MHz, for ⁷⁵As, at 298 K, by nuclear quadrupole resonance, on a polycrystal (quoted by Vianden, in a table of electric field gradients in metals).", "The measured highest quadrupole resonance of its As atoms is 22.72 MHz, for ⁷⁵As, at room temperature, by pulsed nuclear quadrupole resonance, on a powder (Hill et al., Zeitschrift für Naturforschung A, 1998)."], "ground_state": {"method": "r²SCAN+rVV10", "program": "dft", "energy_above_hull_meV_per_atom": 0, "magnetic_order": "none"}, "notes_on_the_results": {"notes": ["By Löwdin's projections, As's p orbital along the axis of Vzz holds 1.16 electrons, and the two across it 1.01 each on average. These counts move charge from anions to cations, so they compare only between sites with like neighbours, and to about 0.03 electron. So small an imbalance says little about the gradient."]}, "run_times": {"this_property": ["r²SCAN+rVV10 single point with electric field gradients (2 atoms, 30×30×30 k-mesh): 8 s on 16 vCPUs (AMD EPYC).", "r²SCAN+rVV10 single point with electric field gradients (2 atoms, 22×22×22 k-mesh): 11 s on 4 vCPUs (AMD EPYC).", "r²SCAN+rVV10 single point (2 atoms, 5,488 k-points): 8 s on 4 vCPUs (AMD EPYC).", "Together these used 3.4 vCPU-minutes."]}}